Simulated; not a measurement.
{"formula": "Cs3PbCo2F9", "space_group": "P-3m1", "property": "refractive index and optical absorption", "method": {"name": "r²SCAN+U by independent particles, moved to HSE06's gap, without excitons, local fields, phonons or spin–orbit coupling", "program": "dft", "known_error": "We have no test on magnets, and in our tests on 54 other crystals with direct gaps over 1.2 eV, it missed the refractive index measured below the gap by 3% on average."}, "notes": ["In a magnet one shift for all transitions is crude, and those within an ion's own shell, which colour many such crystals, are missing. If p, d or f levels of Pb form a band edge, spin–orbit coupling mixes them, which can brighten a weak or forbidden transition, though not one that parity forbids.", "Spin–orbit coupling, which is left out, narrows the band gap by an estimated 0.06 eV, and may move the onsets by as much.", "The onsets share the error of HSE06's gap. In our tests on 44 magnetic insulators of 3d metals, HSE06 missed the measured gap, mostly an edge of absorption, by 0.7 eV on average, and was usually too wide.", "The remaining notes are on the crystal's structure and ground state.", "In our tests on five chlorides and bromides, the gap in r²SCAN with a U was up to 1.5 eV too narrow. We have tested no fluoride, whose gap may be several eV too narrow.", "r²SCAN+U can choose the wrong magnetic order, or give one to a crystal that really has none."], "structure": {"cell": {"a": 6.223, "c": 7.673}, "sites": [["Cs", "1a", 0, 0, 0], ["Cs", "2d", "1/3", "2/3", 0.3269], ["Pb", "1b", 0, 0, 0.5], ["Co", "2d", "1/3", "2/3", 0.851], ["F", "3e", 0.5, 0, 0], ["F", "6i", 0.1808, 0.8192, 0.691]], "relaxed_in": "r²SCAN+U (U = 2.3 eV on Co)", "starting_structure": "a calculated one from the Alexandria database"}, "values": {"refractive_index_at_long_wavelengths": 1.64, "electronic_permittivity": 2.69, "refractive_index_at_589_nm": 1.66, "birefringence_at_long_wavelengths": 0.001, "birefringence_at_589_nm": 0.001, "abbe_number": 53, "onset_of_direct_absorption_at_1_per_μm_eV": 5.91, "onset_above_band_gap_eV": 0.77, "onset_of_direct_absorption_at_10_per_μm_eV": 6.43, "direct_absorption_at_589_nm_per_μm": 0, "efficiency_of_an_ideal_solar_cell_0.5_μm_thick_by_direct_absorption_percent": 0.0}, "ground_state": {"method": "r²SCAN+U", "program": "dft", "energy_above_hull_meV_per_atom": 10, "magnetic_order": "antiferromagnetic"}, "notes_on_the_results": {"notes": ["Every transition is moved up by 1.18 eV, which makes the least direct gap 5.20 eV, as in HSE06. The band gap in HSE06 is 5.14 eV, and without phonons nothing is absorbed between the two.", "The transition across r²SCAN+U's least direct gap, at H, is forbidden or nearly so: its Kane energy 2|p|²/m is under 0.01 eV. No transition at that point up to 3.0 eV higher has a mean Kane energy of 1 eV.", "Direct absorption that is under 1 per μm, but can still matter in a thick piece, begins at the least direct gap of 5.20 eV.", "The polarisations' onsets lie close together: their spread, from where one reaches 1 per μm to where all do, is 0.06 eV.", "Up to 12 eV, the mean ε₂, smoothed by 0.1 eV, has 5 peaks, of which the lowest in energy and the most prominent are 2.0 at 6.6 eV, 2.0 at 7.1 eV, 1.9 at 7.6 eV and 2.1 at 9.7 eV."]}, "run_times": {"this_property": ["HSE06 single point with band energies (15 atoms, 18 k-points, bands at 2 k-points, spin-polarised): 20 s on 16 vCPUs (AMD EPYC).", "r²SCAN+U single point with independent-particle optics (15 atoms, 144 k-points, 131 bands, k·p interpolation between the k-points, spin-polarised): 5.3 min on 4 vCPUs (Intel Xeon).", "r²SCAN+U single point with independent-particle optics (15 atoms, 144 k-points, 1 k-point for the optics, 39 empty bands, spin-polarised): 3.7 min on 4 vCPUs (Intel Xeon).", "Together these used 41 vCPU-minutes."]}}